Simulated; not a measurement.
{"formula": "AgInTe2", "space_group": "I-42d", "property": "Seebeck coefficient against doping and temperature", "of": {"carriers": "electrons"}, "method": {"name": "Boltzmann equation at a constant relaxation time, on HSE06's bands with spin–orbit coupling, as our own script fitted them to its levels and r²SCAN's", "program": "The DFT code and BoltzTraP2 26.3.1", "known_error": "In our tests on 16 doped crystals with gaps under 1 eV in r²SCAN, it missed 66 measured coefficients by 20 μV/K in the median, and nine in ten by under 70."}, "notes": ["BoltzTraP2 interpolated the bands from 111 k-points that symmetry leaves distinct, and misses further points near the edges by about 1 meV.", "Each mass is that of one parabolic band with as many electrons and the same conductivity or Seebeck coefficient.", "The values without an axis are for grains of all orientations side by side.", "While one sign of carrier conducts, the coefficient depends on how the relaxation time changes with energy, and not on its length. The second set of values has scattering in proportion to the density of states, which in doped crystals missed measurements by more, nearly always falling short, and sometimes had the wrong sign.", "Doping only moves the Fermi level in the static crystal's bands, which is crude at 10²¹ per cm³. Phonon drag and polarons are left out, and whether the crystal can be so doped or so heated isn't calculated.", "The remaining notes are on the crystal's structure and ground state.", "r²SCAN+rVV10 puts Cu's and Ag's filled d levels too high, so such a compound's gap is typically 0.6 to 1.1 eV too narrow, and can close.", "With spin–orbit coupling a gap in r²SCAN+rVV10 is usually too narrow, so it needn't be nearer the real one than the gap without."], "caution": "Some of these results are doubtful; see the notes after them.", "values": {"net_doping_per_cm3": [1e+18, 1e+19, 1e+20, 1e+21], "seebeck_coefficient_microvolt_per_K": {"300 K": [-184, -60, null, null], "600 K": [-274, -114, null, null], "900 K": [-332, -162, -77, null]}, "seebeck_coefficient_with_scattering_by_density_of_states_microvolt_per_K": {"300 K": [-131, -22, null, null], "600 K": [-210, -55, null, null], "900 K": [-262, -89, 14, null]}, "seebeck_coefficient_by_axis_microvolt_per_K": {"a": {"300 K": [-184, -60, null, null], "600 K": [-275, -115, null, null], "900 K": [-333, -163, -81, null]}, "c": {"300 K": [-183, -59, null, null], "600 K": [-273, -113, null, null], "900 K": [-331, -160, -68, null]}}, "conductivity_over_relaxation_time_1e18_per_ohm_m_s": {"300 K": [0.3, 2.4, null, null], "600 K": [0.26, 2.2, null, null], "900 K": [0.23, 2.0, 11, null]}, "conductivity_over_relaxation_time_by_axis_1e18_per_ohm_m_s": {"a": {"300 K": [0.3, 2.4, null, null], "600 K": [0.26, 2.2, null, null], "900 K": [0.23, 2.0, 11, null]}, "c": {"300 K": [0.31, 2.4, null, null], "600 K": [0.27, 2.2, null, null], "900 K": [0.23, 2.0, 11, null]}}, "undoped_seebeck_coefficient_microvolt_per_K": {"600 K": -444, "900 K": -287}, "undoped_seebeck_coefficient_with_scattering_by_density_of_states_microvolt_per_K": {"600 K": -664, "900 K": -441}, "undoped_seebeck_coefficient_by_axis_microvolt_per_K": {"a": {"600 K": -447, "900 K": -289}, "c": {"600 K": -438, "900 K": -285}}, "undoped_conductivity_over_relaxation_time_1e18_per_ohm_m_s": {"600 K": 0.0012, "900 K": 0.029}, "undoped_conductivity_over_relaxation_time_by_axis_1e18_per_ohm_m_s": {"a": {"600 K": 0.0012, "900 K": 0.029}, "c": {"600 K": 0.0013, "900 K": 0.029}}, "undoped_carriers_of_each_sign_per_cm3": {"600 K": 3800000000000000.0, "900 K": 1e+17}, "fermi_level_above_the_conduction_band_bottom_eV": {"300 K": [0.03, 0.17, null, null], "600 K": [-0.03, 0.15, null, null], "900 K": [-0.1, 0.12, 0.48, null]}, "conductivity_mass_in_electron_masses": {"300 K": [0.094, 0.12, null, null], "600 K": [0.11, 0.13, null, null], "900 K": [0.12, 0.14, 0.26, null]}, "seebeck_mass_in_electron_masses": {"300 K": [0.083, 0.094, null, null], "600 K": [0.089, 0.098, null, null], "900 K": [0.098, 0.11, 0.19, null]}, "highest_power_factor_over_relaxation_time_1e10_W_per_m_K2_s": {"300 K": 1.1, "600 K": 2.9, "900 K": 7.0}, "doping_at_that_power_factor_per_cm3": {"300 K": 2e+18, "600 K": 7e+18, "900 K": 1e+20}, "seebeck_coefficient_at_that_power_factor_microvolt_per_K": {"300 K": -134, "600 K": -136, "900 K": -77}, "with_a_coefficient_of_at_least_100_microvolt_per_K": {"highest_power_factor_over_relaxation_time_1e10_W_per_m_K2_s": {"900 K": 5.4}, "doping_at_that_power_factor_per_cm3": {"900 K": 2e+19}, "seebeck_coefficient_at_that_power_factor_microvolt_per_K": {"900 K": -125}}, "gap_of_these_bands_eV": 0.79}, "structure": {"cell": {"a": 6.481, "c": 12.74}, "sites": [["Ag", "4a", 0, 0, 0], ["In", "4b", 0, 0, 0.5], ["Te", "8d", 0.2459, 0.25, 0.125]], "relaxed_in": "r²SCAN+rVV10", "starting_structure": "a measured one from the Crystallography Open Database"}, "ground_state": {"method": "r²SCAN+rVV10", "program": "dft", "energy_above_hull_meV_per_atom": 0, "magnetic_order": "none"}, "notes_on_the_results": {"notes": ["The bands are r²SCAN's, corrected by a fit to HSE06's own levels at 35 k-points. Near the edges the fit misses a point that is left out of it by about 2 meV, on average.", "The bands have a gap of 0.79 eV, against a gap of 0.40 eV in r²SCAN with spin–orbit coupling.", "Within 0.3 eV of their bottom, the conduction bands have minima at Γ (one valley).", "The undoped values hang on the gap, and the coefficient above all on the assumption that electrons and holes have the same relaxation time. At 600 K they hold only for a perfect crystal, since a real one's defects can outnumber so few carriers. At 300 K the gap is too wide for the sums to give them.", "A null Seebeck coefficient at one doping is where the Fermi level would lie over 0.5 eV beyond the gap, which wasn't calculated.", "The highest power factor is sought among the dopings of 10¹⁷ to 10²¹ per cm³ that give the coefficient the carriers' own sign, and leave the Fermi level within 0.5 eV of the gap. At 900 K it is still rising at one of those limits. At 900 K its coefficient is under 100 μV/K in size, so the carriers' own conduction of heat would leave a poor thermoelectric."]}, "run_times": {"this_property": ["r²SCAN single point, 2 runs (8 atoms): 4 s (32 k-points) and 7 s (147 k-points) on 4 vCPUs (AMD EPYC).", "r²SCAN single point with band energies, 2 runs (8 atoms, 5×5×5 k-mesh): 19 s (bands at 3 k-points) and 52 s (bands at 61 k-points) on 4 vCPUs (Intel Xeon).", "r²SCAN+SOC single point with band energies, 4 runs (8 atoms, 75 k-points): from 21 s (bands at 20 k-points) to 84 s (bands at 60 k-points) on 16 vCPUs, summing to 2.9 min.", "r²SCAN+SOC single point with band energies (8 atoms, 75 k-points, bands at 5 k-points): 53 s on 4 vCPUs (AMD EPYC).", "Gaussian-process model of a hybrid's correction to the bands, 3 runs: 1 to 2 s each on 4 vCPUs (Intel Xeon), summing to 4 s.", "HSE06+SOC single point with band energies, 2 runs (8 atoms, 16 k-points, light settings): 12 min (bands at 12 k-points) and 16 min (bands at 18 k-points) on 16 vCPUs (AMD EPYC).", "BoltzTraP2, band interpolation and Boltzmann transport (8 atoms, 10 bands, 111 irreducible k-points): 6 s on 4 vCPUs (Intel Xeon).", "BoltzTraP2, band interpolation and search for valleys (8 atoms, 10 bands, 111 irreducible k-points): 7 s on 4 vCPUs (Intel Xeon).", "Together these used 8.5 vCPU-hours."]}}